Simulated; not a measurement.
{"formula": "YOF", "space_group": "R-3m", "property": "point defect", "of": {"defect": "interstitial Cr"}, "method": {"name": "DD-RSH-CAM supercell at one k-point, with the atoms relaxed from where r²SCAN left them after a search in PBEsol, and corrected for its size", "program": "VASP 6.6.1, with our DFT code for the band gap and the permittivities, and pydefect 0.10.1 for the correction", "known_error": "Only four levels of V to Ni in semiconductors were checked, which were 0.5 eV from measured ones on average and up to 1.2; those tests had no relaxation in the hybrid. This method failed a later check on impurities of many sorts, though it would have passed without the cases in Ge. It missed 6 of 24 measured levels, and we allowed at most a fifth. With each missed one put at a band edge, it was off by 19% of the gap on average, and a guess of mid-gap by 28%. That leaves out 82 more, which it hadn't settled or hadn't been run for. Of the 17 in hosts other than Ge it missed 3, and was off by 14%, against that guess's 25%."}, "notes": ["Charges from +4 to 0 were calculated, in a supercell of 66 atoms whose images lie 10.0 Å apart. There, at one mean-value k-point, away from Γ, VASP relaxed 25 defect structures with PBEsol, and then, with r²SCAN, the best at each charge that the defect held. A relaxation stops, often at its first step in the second functional, once it is predicted to gain under 4 meV more in the first or 8 meV in the second, and that gain is counted. One that runs out of steps may have up to 50 meV left. The size correction (after Kumagai and Oba) uses a static permittivity of 11.7 to 12.5 by axis.", "Only its likeliest places were calculated, so a lower one may have been missed. Only the nearest neighbours are listed, so longer bonds may be left out.", "The remaining notes are on the crystal's structure and ground state.", "The gap in r²SCAN is typically 20 to 30% too narrow, by our tests."], "caution": "Some of these results are doubtful; see the notes after them.", "structure": {"cell": {"a": 3.797, "c": 18.905}, "sites": [["Y", "6c", 0, 0, 0.2415], ["O", "6c", 0, 0, 0.1213], ["F", "6c", 0, 0, 0.3696]], "relaxed_in": "r²SCAN", "starting_structure": "a measured one from the Crystallography Open Database"}, "values": {"stable_charges": null, "transition_levels": null}, "ground_state": {"method": "r²SCAN", "program": "our DFT code", "energy_above_hull_meV_per_atom": 0, "magnetic_order": "none"}, "notes_on_the_results": {"notes": ["The defect's levels aren't settled, since at a charge of +4 a run didn't finish or didn't settle. The study goes on without counting those runs of the defect, so none of the numbers below is settled.", "VASP then relaxed the perfect cell and five of the defect's structures in DD-RSH-CAM, on the same lattice. The perfect cell's atoms moved by up to 0.02 Å, which gained 0.03 eV, and the defect's structures were given the same moves beforehand. The valence-band top is the perfect cell's highest level, moved by r²SCAN's step from its k-point to the true top, and the gap of 8.5 eV is DD-RSH-CAM's by our DFT code. DD-RSH-CAM's share of exact exchange falls from 100% at short range to 31% at long range, which is the inverse of the crystal's electronic permittivity, and is half way between at 0.3 Å.", "As the Fermi level rises through the gap, the defect's charge goes from +3 to +2, then +1, then 0. (+3/+2) lies 3.77 eV above the valence-band top and 4.77 eV below the conduction-band bottom. (+2/+1) lies 6.66 eV above the valence-band top and 1.87 eV below the conduction-band bottom. (+1/0) lies 7.31 eV above the valence-band top and 1.23 eV below the conduction-band bottom.", "Counting from the valence-band top, the study from r²SCAN's energies, in HSE06's gap of 6.6 eV, has (+3/+2) at 2.98 eV; (+2/+1) at 3.93 eV; (+1/0) at 5.59 eV. That puts (+3/+2) 3.66 eV, (+2/+1) 2.71 eV and (+1/0) 1.05 eV below HSE06's conduction-band bottom.", "At a charge of +3, with three unpaired electrons and 95% of the atoms' spin on one Cr, it has 6 O at 2.04 Å. At a charge of +2, with four unpaired electrons and 93% of the atoms' spin on one Cr, it has 6 O at 2.08 to 2.41 Å. At a charge of +1, with one unpaired electron and 88% of the atoms' spin on one Cr, it has 6 O at 2.22 Å and 2 F at 2.60 Å. At a charge of 0, with two unpaired electrons and 76% of the atoms' spin on one Cr, it has 6 O at 2.22 to 2.41 Å, 2 F at 2.59 Å and 4 Y at 2.70 Å.", "The defect's own relaxation in DD-RSH-CAM gained 0.15 eV at +4, 0.08 eV at +3, 0.04 eV at +2, 0.05 eV at +1 and 0.04 eV at 0.", "At a charge of +3 the defect can capture an electron from the conduction-band bottom, which frees 4.77 eV. Its luminescence isn't settled, since its levels aren't, so these numbers are only for information. The atoms then move, by 3.8 amu^½ Å in mass-weighted distance, and give 2.22 eV to phonons, so the emission peaks at 2.55 eV. Of that relaxation, 0.47 eV is the correction for the cell's size, mostly for the ions' polarisation beyond it. The motion and its forces are only those within the cell. By the forces that set off that motion, the phonons' mean energy is 59 meV, and so the Huang–Rhys factor is 38. That makes the band 0.85 eV wide at half its height in the cold, and 0.94 eV at 300 K. The two states' parabolas cross 0.73 eV up, which is the classical barrier to capture without light. Any error in DD-RSH-CAM's gap passes into these energies.", "At a charge of +4 at least one starting structure didn't settle, or rearranged the whole cell, and is left out. Where Cr has a partly filled d or f shell, its levels are less sure, since its starting structures and spins come from semilocal functionals, and a hybrid too can misplace such a shell. No run was made at a negative charge, since the search stops where PBEsol shows no level of the defect's own for more electrons, so such a state isn't ruled out.", "No functional gave this defect settled charges or levels, so there are none to compare.", "Across a series of dopants between the atoms in this crystal, r²SCAN, HSE06 and DD-RSH-CAM mostly agree on the trend of the levels that all three give as values. Among 5 dopants, 20 pairs of those levels have the same charges and lie at least 5% of the gap apart in some functional, and all three put 18 of these pairs in the same order. That leaves out any level that one of them doesn't settle, on which they may agree less. On whether a dopant can turn positive, negative, both or neither anywhere in the gap, they agree for 5 of the 5 whose stable charges all three give."]}, "run_times": {"this_property": ["Our DFT code, r²SCAN DFPT permittivity and Born charges with their ground state (6 atoms, 108 k-points, further k-points of its own for the field's response): 13 s on 4 vCPUs (Intel Xeon Platinum 8375C).", "Our DFT code, RPA@r²SCAN dielectric matrix at one q-point with its ground state (6 atoms, 4 k-points, 706 empty bands, 150 eV screening cutoff): 6 s on 4 vCPUs (Intel Xeon).", "Our DFT code, DD-RSH-CAM single point (6 atoms, 64 k-points): 18 s on 16 vCPUs (AMD EPYC).", "Our DFT code, DD-RSH-CAM's screened stand-in single point with band energies (6 atoms, 64 k-points, bands at 4 k-points): 10 s on 16 vCPUs (AMD EPYC).", "Our DFT code, r²SCAN single point (6 atoms, 108 k-points): 3 s on 4 vCPUs (AMD EPYC).", "Our DFT code, HSE06 single point with band energies (6 atoms, 64 k-points, bands at 4 k-points): 24 s on 16 vCPUs (Intel Xeon).", "Our DFT code, r²SCAN single point with band energies (6 atoms, 256 k-points, bands at 4 k-points): 3 s on 4 vCPUs (AMD EPYC).", "Our DFT code, r²SCAN DFPT Γ-point phonons, permittivity and Born charges with their ground state (6 atoms, 108 k-points, further k-points of its own for the field's response): 9 s on 4 vCPUs (AMD EPYC).", "pydefect, finite-size charge corrections, 32 runs: 1 to 6 s each on 4 vCPUs, summing to 81 s.", "Its runs, timed or not, include those on the perfect crystal, and the semilocal search for the defect's structures."]}}